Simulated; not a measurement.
{"formula": "CuAl", "space_group": "P6/mmm", "property": "Bader charges", "method": {"name": "r²SCAN, with Bader's analysis of the density", "program": "our DFT code", "known_error": "In our tests on over 100 crystals, our DFT code's and VASP's mean charges of an element differed by 0.01 e in the median, and by about 0.3 e at most, in perchlorates, where our DFT code's match a calculation with all the electrons."}, "notes": ["Sites are numbered by element in the order of the structure's list, and are given only where an element's atoms differ by 0.05 e or more.", "A Bader charge is not an oxidation state: in a salt it's usually smaller, and in an alloy it also counts how the atoms share the space.", "Our own script averages the atoms' charges, and gives any maximum of the density on a bond between two like atoms of a non-metal or metalloid to those atoms.", "Electrons between the atoms, as in an electride, count as an atom's unless the density has a maximum there."], "caution": "The crystal's structure or ground state is in some doubt; see the notes after the results.", "values": {"mean_charges_e": {"Cu": -1.43, "Al": 1.43}, "charges_of_unlike_sites_e": {"Al1": 1.53, "Al2": 1.38}, "mean_basin_volumes_Å3": {"Cu": 19.1, "Al": 10.7}}, "structure": {"cell": {"a": 4.986, "c": 4.147}, "sites": [["Cu", "3f", 0.5, 0, 0], ["Al", "1a", 0, 0, 0], ["Al", "2d", "1/3", "2/3", 0.5]], "relaxed_in": "r²SCAN", "starting_structure": "a calculated one from the Open Quantum Materials Database"}, "ground_state": {"method": "r²SCAN", "program": "our DFT code", "energy_above_hull_meV_per_atom": 73, "magnetic_order": "none"}, "notes_on_the_results": {"notes": ["The remaining notes are on the crystal's structure and ground state.", "The crystal lies 73 meV per atom above another structure of this formula, a measured one (COD 9017528) in space group C2/m."]}, "run_times": {"this_property": ["Our DFT code, r²SCAN single point with Bader charges (6 atoms, 1,200 k-points): 14 s on 4 vCPUs (AMD EPYC)."]}}